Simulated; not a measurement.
{"formula": "Au2Al2Sn", "space_group": "P6_3/mmc", "property": "plasma frequency and Fermi velocity", "method": {"name": "r²SCAN", "program": "The DFT code and BoltzTraP2 26.3.1", "known_error": "In our tests on 28 metals, its plasma frequencies missed the measured ones by 13% in the median and were mostly too high, most of all in the magnets Fe and FeSn, at 1.7 and 2.6 times the measured."}, "notes": ["BoltzTraP2 interpolated the bands from 120 irreducible k-points. The sums over the Fermi surface are at 300 K, without spin–orbit coupling. The plasma frequency is Drude's, unscreened. All electrons are taken to have one mean free path λ, which isn't calculated. Correlations that make electrons heavier are left out."], "values": {"plasma_frequency_eV": 6.1, "rms_fermi_velocity_1e5_m_per_s": 10.7, "resistivity_times_mean_free_path_1e-16_ohm_m2": 14.5, "lowest_plasma_frequency_eV": 3.86, "highest_plasma_frequency_eV": 6.95, "resistivity_times_mean_free_path_along_best_axis_1e-16_ohm_m2": 11.0, "resistivity_times_mean_free_path_along_worst_axis_1e-16_ohm_m2": 39.2}, "structure": {"cell": {"a": 4.252, "c": 12.71}, "sites": [["Au", "4f", "1/3", "2/3", 0.1334], ["Al", "4f", "1/3", "2/3", 0.5665], ["Sn", "2b", 0, 0, 0.25]], "relaxed_in": "r²SCAN", "starting_structure": "a calculated one, made by putting other elements into a structure from the Materials Project or the Crystallography Open Database and relaxing it with the learned potential PET-OMat"}, "ground_state": {"method": "r²SCAN", "program": "dft", "energy_above_hull_meV_per_atom": 9, "magnetic_order": "none"}, "notes_on_the_results": {"notes": ["The plasma frequency is 6.95 eV in the ab plane and 3.86 along c, with a root mean square of 6.10. On their own k-mesh, these sums have 0.25 states per eV and atom at the Fermi level.", "The resistivity times λ is 11.0 × 10⁻¹⁶ Ω m² in the ab plane and 39.2 along c, with a harmonic mean of 14.5."]}, "run_times": {"this_property": ["r²SCAN single point with band energies (10 atoms, 243 k-points, bands at 48 k-points): 13 s on 4 vCPUs (AMD EPYC).", "r²SCAN single point with band energies, 2 runs (10 atoms, 243 k-points): 8 s (bands at 120 k-points) and 21 s (bands at 320 k-points) on 16 vCPUs (AMD EPYC).", "BoltzTraP2, band interpolation and Boltzmann transport, 2 runs (10 atoms): 17 s (8 bands, 48 irreducible k-points) and 18 s (9 bands, 120 irreducible k-points) on 4 vCPUs (AMD EPYC).", "Together these used 11 vCPU-minutes."]}}